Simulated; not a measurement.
{"formula": "Rb2Li5B7O14", "space_group": "Ama2", "property": "infrared spectrum", "method": {"name": "r²SCAN, from the harmonic vibrations at Γ and the Born charges", "program": "dft", "known_error": "In our tests of r²SCAN on 200 measured infrared and Raman lines of 41 crystals, half of the frequencies were within 1.6% and nine in ten within 7%, soft ones worst, but no intensity was compared with a measurement."}, "notes": ["By symmetry, the optical modes are 40A2, seen in Raman spectra alone; and 43A1 + 39B1 + 43B2, seen in both Raman and infrared spectra.", "Only a few kinds of bond are examined in naming a mode's motion, so it may also stretch others.", "The lines are at their harmonic, transverse frequencies. Stability away from Γ wasn't calculated. Intensities are areas, averaged over directions and for a mole of the formula as it's written. A relative one has the largest as 100, and is null where symmetry forbids the line. Brackets give the direction of the field that is absorbed. Only the main shares of the kinetic energy are given.", "The remaining notes are on the crystal's structure and ground state.", "The gap in r²SCAN is typically 20 to 30% too narrow, by our tests."], "caution": "Some of these results are doubtful; see the notes after them.", "structure": {"cell": {"a": 20.637, "b": 13.455, "c": 4.399}, "sites": [["Rb", "8c", 0.1551, 0.1939, 0], ["Li", "4b", 0.25, 0.3364, 0.5039], ["Li", "8c", 0.0113, 0.084, 0.9859], ["Li", "8c", 0.0629, 0.4842, 0.9825], ["B", "4b", 0.25, 0.098, 0.4981], ["B", "8c", 0.0066, 0.1996, 0.5084], ["B", "8c", 0.1262, 0.4308, 0.5104], ["B", "8c", 0.1895, 0.4363, 0.0066], ["O", "4b", 0.25, 0.1974, 0.4957], ["O", "4b", 0.25, 0.3914, 0.9079], ["O", "8c", 0.0078, 0.2181, 0.8258], ["O", "8c", 0.0186, 0.1091, 0.4115], ["O", "8c", 0.072, 0.4784, 0.4198], ["O", "8c", 0.1334, 0.4049, 0.8172], ["O", "8c", 0.1758, 0.4013, 0.321], ["O", "8c", 0.1919, 0.0457, 0.4987]], "relaxed_in": "r²SCAN", "starting_structure": "a measured one from the Crystallography Open Database"}, "values": {"infrared_active_lines": 125, "strongest_line_cm-1": 1465, "its_intensity_km_per_mol": 2167, "total_intensity_km_per_mol": 20099, "highest_polar_longitudinal_frequency_cm-1": 1539, "lines": [{"frequency_cm-1": 35, "symmetry": "B1 (∥ a)", "relative_intensity": 0, "raman_active": true, "kinetic_energy": "O 59%, B 16%, Li 15%"}, {"frequency_cm-1": 37, "symmetry": "B2 (∥ b)", "relative_intensity": 0, "raman_active": true, "kinetic_energy": "Rb 72%, O 20%"}, {"frequency_cm-1": 38, "symmetry": "A1 (∥ c)", "relative_intensity": 0, "raman_active": true, "kinetic_energy": "Rb 57%, O 31%"}, {"frequency_cm-1": 48, "symmetry": "B2 (∥ b)", "relative_intensity": 0, "raman_active": true, "kinetic_energy": "O 56%, Rb 16%"}, {"frequency_cm-1": 53, "symmetry": "A2", "relative_intensity": null, "raman_active": true, "kinetic_energy": "Rb 81%"}, {"frequency_cm-1": 60, "symmetry": "A1 (∥ c)", "relative_intensity": 0, "raman_active": true, "kinetic_energy": "Rb 52%, O 33%"}, {"frequency_cm-1": 63, "symmetry": "B1 (∥ a)", "relative_intensity": 0, "raman_active": true, "kinetic_energy": "Rb 75%, O 18%"}, {"frequency_cm-1": 66, "symmetry": "A2", "relative_intensity": null, "raman_active": true, "kinetic_energy": "Rb 99%"}, {"frequency_cm-1": 66, "symmetry": "B1 (∥ a)", "relative_intensity": 0, "raman_active": true, "kinetic_energy": "Rb 97%"}, {"frequency_cm-1": 74, "symmetry": "A2", "relative_intensity": null, "raman_active": true, "kinetic_energy": "Rb 90%"}, {"frequency_cm-1": 80, "symmetry": "B2 (∥ b)", "relative_intensity": 0, "raman_active": true, "kinetic_energy": "Rb 61%, O 29%"}, {"frequency_cm-1": 85, "symmetry": "A2", "relative_intensity": null, "raman_active": true, "kinetic_energy": "O 63%, B 20%"}, {"frequency_cm-1": 87, "symmetry": "B1 (∥ a)", "relative_intensity": 0, "raman_active": true, "kinetic_energy": "Rb 65%, O 25%"}, {"frequency_cm-1": 91, "symmetry": "A1 (∥ c)", "relative_intensity": 0, "raman_active": true, "kinetic_energy": "Rb 79%, O 15%"}, {"frequency_cm-1": 100, "symmetry": "B2 (∥ b)", "relative_intensity": 2, "raman_active": true, "kinetic_energy": "O 48%, Rb 35%"}, {"frequency_cm-1": 103, "symmetry": "B1 (∥ a)", "relative_intensity": 0, "raman_active": true, "kinetic_energy": "O 77%, B 19%"}, {"frequency_cm-1": 107, "symmetry": "B2 (∥ b)", "relative_intensity": 0, "raman_active": true, "kinetic_energy": "O 60%, Rb 19%, B 19%"}, {"frequency_cm-1": 108, "symmetry": "A1 (∥ c)", "relative_intensity": 0, "raman_active": true, "kinetic_energy": "Rb 62%, O 28%"}, {"frequency_cm-1": 113, "symmetry": "B2 (∥ b)", "relative_intensity": 0, "raman_active": true, "kinetic_energy": "Rb 55%, O 34%"}, {"frequency_cm-1": 123, "symmetry": "A2", "relative_intensity": null, "raman_active": true, "kinetic_energy": "O 86%"}, {"frequency_cm-1": 125, "symmetry": "B1 (∥ a)", "relative_intensity": 0, "raman_active": true, "kinetic_energy": "O 85%"}, {"frequency_cm-1": 128, "symmetry": "A1 (∥ c)", "relative_intensity": 0, "raman_active": true, "kinetic_energy": "O 78%"}, {"frequency_cm-1": 130, "symmetry": "A2", "relative_intensity": null, "raman_active": true, "kinetic_energy": "O 88%"}, {"frequency_cm-1": 139, "symmetry": "B1 (∥ a)", "relative_intensity": 3, "raman_active": true, "kinetic_energy": "O 73%"}, {"frequency_cm-1": 139, "symmetry": "A1 (∥ c)", "relative_intensity": 1, "raman_active": true, "kinetic_energy": "O 77%"}, {"frequency_cm-1": 140, "symmetry": "A2", "relative_intensity": null, "raman_active": true, "kinetic_energy": "O 57%, Rb 20%, B 19%"}, {"frequency_cm-1": 155, "symmetry": "B2 (∥ b)", "relative_intensity": 0, "raman_active": true, "kinetic_energy": "O 82%"}, {"frequency_cm-1": 163, "symmetry": "A2", "relative_intensity": null, "raman_active": true, "kinetic_energy": "O 78%, B 16%"}, {"frequency_cm-1": 167, "symmetry": "A1 (∥ c)", "relative_intensity": 0, "raman_active": true, "kinetic_energy": "O 79%, B 17%"}, {"frequency_cm-1": 172, "symmetry": "B2 (∥ b)", "relative_intensity": 0, "raman_active": true, "kinetic_energy": "O 80%"}, {"frequency_cm-1": 177, "symmetry": "B1 (∥ a)", "relative_intensity": 0, "raman_active": true, "kinetic_energy": "O 77%, B 18%"}, {"frequency_cm-1": 183, "symmetry": "B2 (∥ b)", "relative_intensity": 0, "raman_active": true, "kinetic_energy": "O 97%"}, {"frequency_cm-1": 184, "symmetry": "A1 (∥ c)", "relative_intensity": 2, "raman_active": true, "kinetic_energy": "O 96%"}, {"frequency_cm-1": 192, "symmetry": "A2", "relative_intensity": null, "raman_active": true, "kinetic_energy": "O 84%"}, {"frequency_cm-1": 199, "symmetry": "A1 (∥ c)", "relative_intensity": 0, "raman_active": true, "kinetic_energy": "O 96%"}, {"frequency_cm-1": 200, "symmetry": "A2", "relative_intensity": null, "raman_active": true, "kinetic_energy": "O 89%"}, {"frequency_cm-1": 210, "symmetry": "B1 (∥ a)", "relative_intensity": 2, "raman_active": true, "kinetic_energy": "O 87%"}, {"frequency_cm-1": 226, "symmetry": "A1 (∥ c)", "relative_intensity": 0, "raman_active": true, "kinetic_energy": "O 58%, Li 37%"}, {"frequency_cm-1": 226, "symmetry": "A2", "relative_intensity": null, "raman_active": true, "kinetic_energy": "O 56%, Li 39%"}, {"frequency_cm-1": 228, "symmetry": "B2 (∥ b)", "relative_intensity": 0, "raman_active": true, "kinetic_energy": "O 80%"}, {"frequency_cm-1": 241, "symmetry": "B1 (∥ a)", "relative_intensity": 0, "raman_active": true, "kinetic_energy": "O 77%"}, {"frequency_cm-1": 267, "symmetry": "B2 (∥ b)", "relative_intensity": 0, "raman_active": true, "kinetic_energy": "O 79%"}, {"frequency_cm-1": 275, "symmetry": "A1 (∥ c)", "relative_intensity": 0, "raman_active": true, "kinetic_energy": "O 74%, B 16%"}, {"frequency_cm-1": 290, "symmetry": "B1 (∥ a)", "relative_intensity": 0, "raman_active": true, "kinetic_energy": "O 53%, Li 41%"}, {"frequency_cm-1": 297, "symmetry": "A2", "relative_intensity": null, "raman_active": true, "kinetic_energy": "O 76%, Li 17%"}, {"frequency_cm-1": 303, "symmetry": "B2 (∥ b)", "relative_intensity": 5, "raman_active": true, "kinetic_energy": "Li 74%, O 23%"}, {"frequency_cm-1": 303, "symmetry": "B1 (∥ a)", "relative_intensity": 6, "raman_active": true, "kinetic_energy": "Li 51%, O 46%"}, {"frequency_cm-1": 311, "symmetry": "A1 (∥ c)", "relative_intensity": 0, "raman_active": true, "kinetic_energy": "O 72%, Li 22%"}, {"frequency_cm-1": 319, "symmetry": "A2", "relative_intensity": null, "raman_active": true, "kinetic_energy": "O 53%, Li 37%"}, {"frequency_cm-1": 323, "symmetry": "A1 (∥ c)", "relative_intensity": 0, "raman_active": true, "kinetic_energy": "O 47%, Li 43%"}, {"frequency_cm-1": 332, "symmetry": "B2 (∥ b)", "relative_intensity": 1, "raman_active": true, "kinetic_energy": "O 75%, Li 21%"}, {"frequency_cm-1": 338, "symmetry": "B1 (∥ a)", "relative_intensity": 0, "raman_active": true, "kinetic_energy": "O 85%"}, {"frequency_cm-1": 342, "symmetry": "A2", "relative_intensity": null, "raman_active": true, "kinetic_energy": "O 73%, Li 21%"}, {"frequency_cm-1": 349, "symmetry": "A1 (∥ c)", "relative_intensity": 0, "raman_active": true, "kinetic_energy": "O 83%"}, {"frequency_cm-1": 350, "symmetry": "A2", "relative_intensity": null, "raman_active": true, "kinetic_energy": "O 88%"}, {"frequency_cm-1": 350, "symmetry": "B1 (∥ a)", "relative_intensity": 0, "raman_active": true, "kinetic_energy": "Li 49%, O 48%"}, {"frequency_cm-1": 351, "symmetry": "B2 (∥ b)", "relative_intensity": 0, "raman_active": true, "kinetic_energy": "Li 49%, O 48%"}, {"frequency_cm-1": 370, "symmetry": "B1 (∥ a)", "relative_intensity": 1, "raman_active": true, "kinetic_energy": "O 81%"}, {"frequency_cm-1": 373, "symmetry": "A2", "relative_intensity": null, "raman_active": true, "kinetic_energy": "O 86%"}, {"frequency_cm-1": 380, "symmetry": "A1 (∥ c)", "relative_intensity": 10, "raman_active": true, "kinetic_energy": "Li 56%, O 39%"}, {"frequency_cm-1": 385, "symmetry": "B2 (∥ b)", "relative_intensity": 0, "raman_active": true, "kinetic_energy": "Li 68%, O 28%"}, {"frequency_cm-1": 394, "symmetry": "A2", "relative_intensity": null, "raman_active": true, "kinetic_energy": "Li 69%, O 27%"}, {"frequency_cm-1": 400, "symmetry": "B2 (∥ b)", "relative_intensity": 0, "raman_active": true, "kinetic_energy": "O 58%, Li 33%"}, {"frequency_cm-1": 404, "symmetry": "A1 (∥ c)", "relative_intensity": 19, "raman_active": true, "kinetic_energy": "O 50%, Li 44%"}, {"frequency_cm-1": 406, "symmetry": "B1 (∥ a)", "relative_intensity": 2, "raman_active": true, "kinetic_energy": "Li 74%, O 22%"}, {"frequency_cm-1": 412, "symmetry": "B2 (∥ b)", "relative_intensity": 0, "raman_active": true, "kinetic_energy": "O 68%, Li 24%"}, {"frequency_cm-1": 412, "symmetry": "A1 (∥ c)", "relative_intensity": 8, "raman_active": true, "kinetic_energy": "O 63%, Li 29%"}, {"frequency_cm-1": 418, "symmetry": "A1 (∥ c)", "relative_intensity": 0, "raman_active": true, "kinetic_energy": "Li 84%"}, {"frequency_cm-1": 418, "symmetry": "A2", "relative_intensity": null, "raman_active": true, "kinetic_energy": "Li 91%"}, {"frequency_cm-1": 433, "symmetry": "B2 (∥ b)", "relative_intensity": 3, "raman_active": true, "kinetic_energy": "Li 77%, O 18%"}, {"frequency_cm-1": 436, "symmetry": "B1 (∥ a)", "relative_intensity": 3, "raman_active": true, "kinetic_energy": "Li 57%, O 41%"}, {"frequency_cm-1": 442, "symmetry": "B2 (∥ b)", "relative_intensity": 2, "raman_active": true, "kinetic_energy": "O 54%, Li 43%"}, {"frequency_cm-1": 444, "symmetry": "A1 (∥ c)", "relative_intensity": 4, "raman_active": true, "kinetic_energy": "O 48%, Li 41%"}, {"frequency_cm-1": 451, "symmetry": "B1 (∥ a)", "relative_intensity": 0, "raman_active": true, "kinetic_energy": "O 65%, Li 32%"}, {"frequency_cm-1": 452, "symmetry": "B2 (∥ b)", "relative_intensity": 2, "raman_active": true, "kinetic_energy": "O 56%, Li 40%"}, {"frequency_cm-1": 452, "symmetry": "A1 (∥ c)", "relative_intensity": 4, "raman_active": true, "kinetic_energy": "O 66%, Li 31%"}, {"frequency_cm-1": 453, "symmetry": "A2", "relative_intensity": null, "raman_active": true, "kinetic_energy": "O 65%, Li 33%"}, {"frequency_cm-1": 457, "symmetry": "B1 (∥ a)", "relative_intensity": 0, "raman_active": true, "kinetic_energy": "Li 84%"}, {"frequency_cm-1": 475, "symmetry": "A2", "relative_intensity": null, "raman_active": true, "kinetic_energy": "Li 59%, O 34%"}, {"frequency_cm-1": 483, "symmetry": "B1 (∥ a)", "relative_intensity": 16, "raman_active": true, "kinetic_energy": "Li 76%, O 21%"}, {"frequency_cm-1": 486, "symmetry": "B2 (∥ b)", "relative_intensity": 0, "raman_active": true, "kinetic_energy": "Li 72%, O 24%"}, {"frequency_cm-1": 493, "symmetry": "B1 (∥ a)", "relative_intensity": 3, "raman_active": true, "kinetic_energy": "Li 55%, O 40%"}, {"frequency_cm-1": 493, "symmetry": "A1 (∥ c)", "relative_intensity": 0, "raman_active": true, "kinetic_energy": "Li 91%"}, {"frequency_cm-1": 496, "symmetry": "B2 (∥ b)", "relative_intensity": 19, "raman_active": true, "kinetic_energy": "Li 75%, O 22%"}, {"frequency_cm-1": 497, "symmetry": "A2", "relative_intensity": null, "raman_active": true, "kinetic_energy": "Li 86%"}, {"frequency_cm-1": 505, "symmetry": "A1 (∥ c)", "relative_intensity": 0, "raman_active": true, "kinetic_energy": "Li 57%, O 38%"}, {"frequency_cm-1": 509, "symmetry": "B2 (∥ b)", "relative_intensity": 7, "raman_active": true, "kinetic_energy": "Li 50%, O 45%"}, {"frequency_cm-1": 514, "symmetry": "B1 (∥ a)", "relative_intensity": 18, "raman_active": true, "kinetic_energy": "Li 82%, O 16%"}, {"frequency_cm-1": 545, "symmetry": "B2 (∥ b)", "relative_intensity": 0, "raman_active": true, "kinetic_energy": "Li 52%, O 36%"}, {"frequency_cm-1": 545, "symmetry": "A2", "relative_intensity": null, "raman_active": true, "kinetic_energy": "Li 83%"}, {"frequency_cm-1": 548, "symmetry": "A1 (∥ c)", "relative_intensity": 0, "raman_active": true, "kinetic_energy": "Li 56%, O 35%"}, {"frequency_cm-1": 566, "symmetry": "A1 (∥ c)", "relative_intensity": 0, "raman_active": true, "kinetic_energy": "O 47%, Li 41%"}, {"frequency_cm-1": 568, "symmetry": "B2 (∥ b)", "relative_intensity": 10, "raman_active": true, "kinetic_energy": "O 45%, Li 42%"}, {"frequency_cm-1": 582, "symmetry": "A2", "relative_intensity": null, "raman_active": true, "kinetic_energy": "Li 39%, O 38%, B 23%"}, {"frequency_cm-1": 594, "symmetry": "A1 (∥ c)", "relative_intensity": 0, "raman_active": true, "kinetic_energy": "Li 86%"}, {"frequency_cm-1": 599, "symmetry": "B1 (∥ a)", "relative_intensity": 1, "raman_active": true, "kinetic_energy": "O 55%, B 39%"}, {"frequency_cm-1": 606, "symmetry": "A2", "relative_intensity": null, "raman_active": true, "kinetic_energy": "Li 49%, O 32%, B 19%"}, {"frequency_cm-1": 638, "symmetry": "B1 (∥ a)", "relative_intensity": 0, "raman_active": true, "kinetic_energy": "O 69%, B 25%"}, {"frequency_cm-1": 639, "symmetry": "A2", "relative_intensity": null, "raman_active": true, "kinetic_energy": "O 65%, B 30%"}, {"frequency_cm-1": 640, "symmetry": "A1 (∥ c)", "relative_intensity": 6, "raman_active": true, "kinetic_energy": "O 65%, B 30%"}, {"frequency_cm-1": 641, "symmetry": "A2", "relative_intensity": null, "raman_active": true, "kinetic_energy": "O 68%, B 24%"}, {"frequency_cm-1": 662, "symmetry": "B2 (∥ b)", "relative_intensity": 0, "raman_active": true, "kinetic_energy": "O 75%, B 23%"}, {"frequency_cm-1": 664, "symmetry": "A1 (∥ c)", "relative_intensity": 9, "raman_active": true, "kinetic_energy": "O 72%, B 22%"}, {"frequency_cm-1": 689, "symmetry": "A1 (∥ c)", "relative_intensity": 0, "raman_active": true, "kinetic_energy": "B 89%"}, {"frequency_cm-1": 689, "symmetry": "A2", "relative_intensity": null, "raman_active": true, "kinetic_energy": "B 89%"}, {"frequency_cm-1": 696, "symmetry": "B1 (∥ a)", "relative_intensity": 3, "raman_active": true, "kinetic_energy": "B 60%, O 40%"}, {"frequency_cm-1": 698, "symmetry": "A2", "relative_intensity": null, "raman_active": true, "kinetic_energy": "B 62%, O 38%"}, {"frequency_cm-1": 713, "symmetry": "B1 (∥ a)", "relative_intensity": 20, "raman_active": true, "kinetic_energy": "O 50%, B 48%"}, {"frequency_cm-1": 716, "symmetry": "B2 (∥ b)", "relative_intensity": 2, "raman_active": true, "kinetic_energy": "O 68%, B 29%"}, {"frequency_cm-1": 718, "symmetry": "A1 (∥ c)", "relative_intensity": 9, "raman_active": true, "kinetic_energy": "O 77%, B 21%"}, {"frequency_cm-1": 725, "symmetry": "B2 (∥ b)", "relative_intensity": 0, "raman_active": true, "kinetic_energy": "O 82%"}, {"frequency_cm-1": 726, "symmetry": "A1 (∥ c)", "relative_intensity": 1, "raman_active": true, "kinetic_energy": "O 62%, B 36%"}, {"frequency_cm-1": 730, "symmetry": "B2 (∥ b)", "relative_intensity": 0, "raman_active": true, "kinetic_energy": "O 63%, B 36%"}, {"frequency_cm-1": 731, "symmetry": "B1 (∥ a)", "relative_intensity": 4, "raman_active": true, "kinetic_energy": "O 70%, B 28%"}, {"frequency_cm-1": 731, "symmetry": "A2", "relative_intensity": null, "raman_active": true, "kinetic_energy": "O 77%, B 16%"}, {"frequency_cm-1": 733, "symmetry": "B2 (∥ b)", "relative_intensity": 0, "raman_active": true, "kinetic_energy": "B 77%, O 23%"}, {"frequency_cm-1": 733, "symmetry": "A1 (∥ c)", "relative_intensity": 1, "raman_active": true, "kinetic_energy": "B 76%, O 24%"}, {"frequency_cm-1": 737, "symmetry": "A1 (∥ c)", "relative_intensity": 6, "raman_active": true, "kinetic_energy": "O 72%, B 18%"}, {"frequency_cm-1": 744, "symmetry": "A2", "relative_intensity": null, "raman_active": true, "kinetic_energy": "O 84%"}, {"frequency_cm-1": 747, "symmetry": "B1 (∥ a)", "relative_intensity": 3, "raman_active": true, "kinetic_energy": "O 82%"}, {"frequency_cm-1": 750, "symmetry": "B2 (∥ b)", "relative_intensity": 0, "raman_active": true, "kinetic_energy": "B 53%, O 40%"}, {"frequency_cm-1": 761, "symmetry": "A1 (∥ c)", "relative_intensity": 0, "raman_active": true, "kinetic_energy": "O 65%, B 34%"}, {"frequency_cm-1": 761, "symmetry": "B2 (∥ b)", "relative_intensity": 2, "raman_active": true, "kinetic_energy": "O 65%, B 34%"}, {"frequency_cm-1": 784, "symmetry": "B1 (∥ a)", "relative_intensity": 5, "raman_active": true, "kinetic_energy": "O 56%, B 44%"}, {"frequency_cm-1": 790, "symmetry": "A2", "relative_intensity": null, "raman_active": true, "kinetic_energy": "O 60%, B 38%"}, {"frequency_cm-1": 871, "symmetry": "B1 (∥ a)", "relative_intensity": 0, "raman_active": true, "kinetic_energy": "B 67%, O 33%", "motion": "stretches B–O"}, {"frequency_cm-1": 872, "symmetry": "A2", "relative_intensity": null, "raman_active": true, "kinetic_energy": "B 67%, O 33%", "motion": "stretches B–O"}, {"frequency_cm-1": 882, "symmetry": "A1 (∥ c)", "relative_intensity": 53, "raman_active": true, "kinetic_energy": "B 58%, O 41%", "motion": "stretches B–O"}, {"frequency_cm-1": 882, "symmetry": "B2 (∥ b)", "relative_intensity": 16, "raman_active": true, "kinetic_energy": "B 58%, O 41%", "motion": "stretches B–O"}, {"frequency_cm-1": 909, "symmetry": "A1 (∥ c)", "relative_intensity": 54, "raman_active": true, "kinetic_energy": "B 54%, O 46%", "motion": "stretches B–O"}, {"frequency_cm-1": 910, "symmetry": "B2 (∥ b)", "relative_intensity": 11, "raman_active": true, "kinetic_energy": "B 53%, O 46%", "motion": "stretches B–O"}, {"frequency_cm-1": 945, "symmetry": "B1 (∥ a)", "relative_intensity": 2, "raman_active": true, "kinetic_energy": "B 59%, O 41%", "motion": "stretches B–O"}, {"frequency_cm-1": 946, "symmetry": "A2", "relative_intensity": null, "raman_active": true, "kinetic_energy": "B 59%, O 40%", "motion": "stretches B–O"}, {"frequency_cm-1": 992, "symmetry": "A1 (∥ c)", "relative_intensity": 1, "raman_active": true, "kinetic_energy": "O 79%, B 21%", "motion": "stretches B–O"}, {"frequency_cm-1": 992, "symmetry": "B2 (∥ b)", "relative_intensity": 6, "raman_active": true, "kinetic_energy": "O 79%, B 21%", "motion": "stretches B–O"}, {"frequency_cm-1": 999, "symmetry": "B1 (∥ a)", "relative_intensity": 18, "raman_active": true, "kinetic_energy": "O 71%, B 28%", "motion": "stretches B–O"}, {"frequency_cm-1": 1008, "symmetry": "A2", "relative_intensity": null, "raman_active": true, "kinetic_energy": "O 85%", "motion": "stretches B–O"}, {"frequency_cm-1": 1044, "symmetry": "B1 (∥ a)", "relative_intensity": 28, "raman_active": true, "kinetic_energy": "O 61%, B 37%", "motion": "stretches B–O"}, {"frequency_cm-1": 1066, "symmetry": "A2", "relative_intensity": null, "raman_active": true, "kinetic_energy": "B 55%, O 44%", "motion": "stretches B–O"}, {"frequency_cm-1": 1071, "symmetry": "B2 (∥ b)", "relative_intensity": 3, "raman_active": true, "kinetic_energy": "O 87%", "motion": "stretches B–O"}, {"frequency_cm-1": 1071, "symmetry": "B1 (∥ a)", "relative_intensity": 0, "raman_active": true, "kinetic_energy": "O 87%", "motion": "stretches B–O"}, {"frequency_cm-1": 1075, "symmetry": "A1 (∥ c)", "relative_intensity": 2, "raman_active": true, "kinetic_energy": "O 56%, B 43%", "motion": "stretches B–O"}, {"frequency_cm-1": 1075, "symmetry": "B2 (∥ b)", "relative_intensity": 38, "raman_active": true, "kinetic_energy": "O 57%, B 43%", "motion": "stretches B–O"}, {"frequency_cm-1": 1103, "symmetry": "A2", "relative_intensity": null, "raman_active": true, "kinetic_energy": "O 50%, B 49%", "motion": "stretches B–O"}, {"frequency_cm-1": 1103, "symmetry": "A1 (∥ c)", "relative_intensity": 93, "raman_active": true, "kinetic_energy": "O 50%, B 49%", "motion": "stretches B–O"}, {"frequency_cm-1": 1111, "symmetry": "B2 (∥ b)", "relative_intensity": 12, "raman_active": true, "kinetic_energy": "B 66%, O 34%", "motion": "stretches B–O"}, {"frequency_cm-1": 1112, "symmetry": "A1 (∥ c)", "relative_intensity": 0, "raman_active": true, "kinetic_energy": "B 65%, O 34%", "motion": "stretches B–O"}, {"frequency_cm-1": 1158, "symmetry": "B1 (∥ a)", "relative_intensity": 0, "raman_active": true, "kinetic_energy": "B 79%, O 21%", "motion": "stretches B–O"}, {"frequency_cm-1": 1158, "symmetry": "B2 (∥ b)", "relative_intensity": 0, "raman_active": true, "kinetic_energy": "B 79%, O 21%", "motion": "stretches B–O"}, {"frequency_cm-1": 1219, "symmetry": "B1 (∥ a)", "relative_intensity": 0, "raman_active": true, "kinetic_energy": "B 76%, O 24%", "motion": "stretches B–O"}, {"frequency_cm-1": 1220, "symmetry": "A2", "relative_intensity": null, "raman_active": true, "kinetic_energy": "B 76%, O 24%", "motion": "stretches B–O"}, {"frequency_cm-1": 1234, "symmetry": "B2 (∥ b)", "relative_intensity": 6, "raman_active": true, "kinetic_energy": "B 75%, O 25%", "motion": "stretches B–O"}, {"frequency_cm-1": 1235, "symmetry": "A1 (∥ c)", "relative_intensity": 63, "raman_active": true, "kinetic_energy": "B 74%, O 25%", "motion": "stretches B–O"}, {"frequency_cm-1": 1284, "symmetry": "B1 (∥ a)", "relative_intensity": 84, "raman_active": true, "kinetic_energy": "B 70%, O 29%", "motion": "stretches B–O"}, {"frequency_cm-1": 1325, "symmetry": "A2", "relative_intensity": null, "raman_active": true, "kinetic_energy": "B 67%, O 32%", "motion": "stretches B–O"}, {"frequency_cm-1": 1381, "symmetry": "B1 (∥ a)", "relative_intensity": 39, "raman_active": true, "kinetic_energy": "B 71%, O 29%", "motion": "stretches B–O"}, {"frequency_cm-1": 1418, "symmetry": "A1 (∥ c)", "relative_intensity": 0, "raman_active": true, "kinetic_energy": "B 72%, O 28%", "motion": "stretches B–O"}, {"frequency_cm-1": 1418, "symmetry": "B2 (∥ b)", "relative_intensity": 37, "raman_active": true, "kinetic_energy": "B 72%, O 28%", "motion": "stretches B–O"}, {"frequency_cm-1": 1426, "symmetry": "A2", "relative_intensity": null, "raman_active": true, "kinetic_energy": "B 71%, O 29%", "motion": "stretches B–O"}, {"frequency_cm-1": 1427, "symmetry": "B2 (∥ b)", "relative_intensity": 11, "raman_active": true, "kinetic_energy": "B 71%, O 29%", "motion": "stretches B–O"}, {"frequency_cm-1": 1432, "symmetry": "A1 (∥ c)", "relative_intensity": 0, "raman_active": true, "kinetic_energy": "B 70%, O 30%", "motion": "stretches B–O"}, {"frequency_cm-1": 1461, "symmetry": "B1 (∥ a)", "relative_intensity": 2, "raman_active": true, "kinetic_energy": "B 70%, O 29%", "motion": "stretches B–O"}, {"frequency_cm-1": 1465, "symmetry": "B2 (∥ b)", "relative_intensity": 100, "raman_active": true, "kinetic_energy": "B 70%, O 29%", "motion": "stretches B–O"}, {"frequency_cm-1": 1517, "symmetry": "A2", "relative_intensity": null, "raman_active": true, "kinetic_energy": "B 68%, O 32%", "motion": "stretches B–O"}, {"frequency_cm-1": 1518, "symmetry": "A1 (∥ c)", "relative_intensity": 4, "raman_active": true, "kinetic_energy": "B 68%, O 32%", "motion": "stretches B–O"}]}, "ground_state": {"method": "r²SCAN", "program": "dft", "energy_above_hull_meV_per_atom": 0, "magnetic_order": "none"}, "notes_on_the_results": {"notes": ["The second strongest line, at 1103 cm⁻¹, is 93% as strong as the strongest, so a small error could make them change places.", "The Born charges, as means over directions and each element's atoms, are 1.23 for Rb, 1.05 for Li, 2.12 for B and −1.61 for O. A line's dipole needn't follow from the mean Born charges, since their principal values run from 0.42 to 2.87 for B and from −2.86 to −0.68 for O.", "The lowest vibration at Γ, at 35 cm⁻¹, is too near zero to tell whether the crystal would distort."]}, "run_times": {"this_property": ["r²SCAN DFPT Γ-point phonons, permittivity and Born charges with their ground state (56 atoms, 24 k-points, further k-points of its own for the field's response): 3.5 min on 16 vCPUs (Intel Xeon)."]}}